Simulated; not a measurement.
{"formula": "EuLu2Te4", "space_group": "P2/m", "property": "electric field gradients and quadrupole couplings", "method": {"name": "r²SCAN+rVV10", "program": "dft", "known_error": "In our tests on 74 crystals, none a known magnet or with a U, 83 quadrupole couplings lay typically 10% from the measured ones, but small ones can be far off, and in four salts with nearly degenerate d orbitals Fe's Mössbauer splittings were mostly 1.6 to 3 times too large."}, "notes": ["The gradients are for atoms at rest. Vzz is the tensor's principal value of largest size. A coupling is the size of eQVzz/h, for the isotope's tabulated quadrupole moment Q (Stone, IAEA, INDC(NDS)-0833, 2021). A site's number counts its element's sites in the structure's order.", "Spin–orbit coupling is left out, which can move the gradients at and beside Eu, Lu and Te. In our tests it moved some heavy elements' by next to nothing, and Bi's in Bi₂Se₃ by over half.", "We haven't compared a gradient at Eu with measurement, so the known error doesn't cover it.", "The gradients are those of the magnetic state, whose order, uneven filling of the orbitals or slight distortion can give a site a gradient or an asymmetry that the structure's symmetry forbids. Where it makes a site's atoms differ, the largest is given. An NQR line leaves out the hyperfine field of that order, which would split it.", "The remaining notes are on the crystal's structure and ground state.", "r²SCAN can make the volume of a compound of divalent Eu 5% too small."], "caution": "The crystal's structure or ground state is in some doubt; see the notes after the results.", "structure": {"cell": {"a": 7.397, "b": 4.335, "c": 7.8, "beta": 107.88}, "sites": [["Eu", "1a", 0, 0, 0], ["Lu", "1f", 0, 0.5, 0.5], ["Lu", "1g", 0.5, 0, 0.5], ["Te", "2m", 0.2462, 0, 0.7296], ["Te", "2n", 0.2645, 0.5, 0.2654]], "relaxed_in": "r²SCAN+rVV10", "starting_structure": "a guess, made by putting other elements into another crystal's structure, and relaxing or resizing it with learned potentials"}, "values": {"sites": {"Eu": {"Vzz_1e21_V_per_m2": -4.72, "asymmetry": 0.38, "Vzz_axis": "towards a neighbouring Te", "isotope": "151Eu", "quadrupole_coupling_size_MHz": 103, "highest_NQR_line_MHz": 30.1}, "Lu1": {"Vzz_1e21_V_per_m2": 4.95, "asymmetry": 0.15, "isotope": "175Lu", "quadrupole_coupling_size_MHz": 418, "highest_NQR_line_MHz": 89.4}, "Lu2": {"Vzz_1e21_V_per_m2": -8.28, "asymmetry": 0.03, "isotope": "175Lu", "quadrupole_coupling_size_MHz": 699, "highest_NQR_line_MHz": 150}, "Te1": {"Vzz_1e21_V_per_m2": -2.86, "asymmetry": 0.42}, "Te2": {"Vzz_1e21_V_per_m2": -4.36, "asymmetry": 0.25}}}, "ground_state": {"method": "r²SCAN+rVV10", "program": "dft", "energy_above_hull_meV_per_atom": 18, "magnetic_order": "ferromagnetic", "kind_of_order_is_decided_in_this_method": false}, "notes_on_the_results": {"notes": ["At Lu1, Lu2, Te1 and Te2, a coarser mesh of k-points may change the gradient by up to a quarter, or by 0.04 × 10²¹ V/m² where it is small.", "The remaining notes are on the crystal's structure and ground state.", "The crystal lies 18 meV per atom above another structure of this formula, one built by analogy with a form of BaLu₂Te₄, in space group Pnma.", "The magnetic order is undecided, since the lowest states are too close to rank with confidence.", "r²SCAN puts europium's filled 4f states too high, which often closes a gap, and then makes its magnetic order unreliable. In that functional the crystal's electrons nearly fill whole bands, so the real one may well be a semiconductor.", "Spin–orbit coupling takes the ground state's density of states at the Fermi level from 0.12 to 0.52 per eV per atom. So large a change may come from a sharp peak, and is then unreliable.", "r²SCAN+rVV10 can choose the wrong magnetic order in a metal."]}, "run_times": {"this_property": ["r²SCAN+rVV10 single point with electric field gradients, 2 runs (7 atoms, spin-polarised): 97 s (784 k-points) and 4.2 min (1,728 k-points) on 16 vCPUs (Intel Xeon)."]}}